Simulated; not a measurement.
{"material": "C2/m Nb₂Se(001) on P6/mmm LaCu₂(10-11)", "family": "joints between two conductors", "design": {"substrate": "LaCu2", "film": "Nb2Se", "fit": 1}, "method": "One abrupt interface between two stoichiometric slabs in vacuum, at 0 K, with the film strained to the substrate. Indices are on the axes of each space group's standard setting. Each crystal was relaxed beforehand in r²SCAN+rVV10 in VASP. The learned potential PET-MAD ranked its faces and endings, and with D3 chose the arrangement, and but for magnetic metals and some other magnets set the film's thinning and inner displacements and each slab's far face, which DFT holds as they are. r²SCAN+rVV10 in our DFT code (PAW, 480 eV, dipole correction) relaxed up to 6 Å on each side of the interface, and the same atoms of each slab alone, for up to three pairs of endings. The values are those of the pair with the highest work of separation less the cost of its two cuts, which is the potential's less what the bare slabs gain in DFT.", "check_against_measurements": {"summary": "The works were compared with published values for 30 pairs. The 6 pairs of solid elements, whose values rest on estimated surface energies, were 0.27 J/m² off (root mean square), but the 24 of a metal on a carbide, nitride or boride, mostly measured as liquid drops and then raised by 28% (the median by which the solid metals' calculated surface energies exceed their liquids' measured surface tensions), were 1.3 J/m² too high on average, and their differences hardly beat predicting none (1.15 against 1.26 J/m²). The work functions of 41 faces, nearly all of elements, were 0.31 eV off, and 0.11 eV too low on average. Works between other compounds, and the distance, are unchecked. About a fifth of the library was added after this comparison: most of its magnets, ordered alloys and semimetals, every crystal of over 24 atoms, and those with Pr, Nd or a noble gas.", "properties": {"work of separation": {"bar": "missed, with an error in a change of 1.18 J/m², against a bar of 0.45 and 1.44 for predicting no change", "least_change_taken_as_resolved": "1.45 J/m²"}, "contact potential": {"bar": "missed, with an error in a change of 0.41 eV, against a bar of 0.30 and 0.82 for predicting no change", "least_change_taken_as_resolved": "0.45 eV"}}}, "warnings": ["Nothing tests how far the two crystals would react in time, or whether this interface could be grown. Other faces, endings or oxygen contents can give very different values."], "substrate": {"formula": "LaCu2", "space_group": "P6/mmm", "lattice_lengths_A": [4.283, 4.283, 3.848], "face": "(10-11)", "cells_in_the_ending": 1, "outer_planes_before_relaxing": "Cu, La at 0.4 Å, Cu at 0.9 Å, Cu at 2.7 Å", "on_the_relaxed_bare_face": "each element's outermost atom lies at a depth of 0.0 Å for Cu and 0.3 Å for La", "bare_work_function_eV": 3.23}, "film": {"formula": "Nb2Se", "space_group": "C2/m", "lattice_lengths_A": [13.995, 3.426, 9.312], "face": "(001)", "cells_in_the_ending": 1, "outer_planes_before_relaxing": "NbSe, Se at 0.6 Å, Nb₂ at 2.3 Å, Nb at 2.6 Å", "on_the_relaxed_bare_face": "each element's outermost atom lies at a depth of 0.0 Å for Se and 0.2 Å for Nb", "note": "The lattice lengths are the unstrained crystal's, and the bare levels the strained film's.", "bare_work_function_eV": 3.59}, "fit": "4 cells of Nb₂Se(001) on 4 of LaCu₂(10-11), with [130] along [1-210], in 91.6 Å² and 156 atoms; the film is strained by +0.5% and −5.0% in the plane and +2.4% along its normal", "values": {"work_of_separation_J_per_m2": 1.68, "shortest_distance_across_A": 2.44, "contact_potential_eV": 0.36}, "standard_errors": {}, "definitions": {"work_of_separation_J_per_m2": "The energy to part the interface into two relaxed slabs, with the film still strained.", "shortest_distance_across_A": "The shortest distance between an atom of the substrate and one of the film.", "contact_potential_eV": "The film's work function less the substrate's, on the bare faces that join."}, "search": ["the learned potential PET-MAD, with D3's dispersion, relaxed 32 placings, and has a work of separation of 1.81 J/m² for this one", "LaCu₂ ends, before relaxing and in one cell of its face, in Cu, La at 0.4 Å, Cu at 0.9 Å, Cu at 2.7 Å", "Nb₂Se ends, before relaxing and in one cell of its face, in NbSe, Se at 0.6 Å, Nb₂ at 2.3 Å, Nb at 2.6 Å"], "other_endings": [], "bonding": "shortest distance across 2.44 Å (Se–Cu, the film's atom first); contacts within 1.17 times their covalent radii and 0.7 Å of both atoms' shortest: Se–Cu 7.6 per nm² at 2.44–2.91 Å, Nb–Cu 7.6 per nm² at 2.60–3.21 Å, Se–La 8.7 per nm² at 2.97–3.57 Å, Nb–La 2.2 per nm² at 3.04–3.29 Å", "structure": {"cell_A": [[-8.567, 0.0, 0.0], [0.0, -10.69, 0.0], [0.0, 0.0, 43.2]], "symbols": "Cu La Cu Cu La Cu Cu La Cu Cu La Cu Cu La Cu Cu La Cu Cu La Cu Cu La Cu Cu La Cu Cu La Cu Cu La Cu Cu La Cu Cu La Cu Cu La Cu Cu La Cu Cu La Cu Cu La Cu Cu La Cu Cu La Cu Cu La Cu Nb Se Se Nb Nb Nb Nb Nb Nb Se Se Nb Nb Se Se Nb Nb Nb Nb Nb Nb Se Se Nb Nb Se Se Nb Nb Nb Nb Nb Nb Se Se Nb Nb Se Se Nb Nb Nb Nb Nb Nb Se Se Nb Nb Se Se Nb Nb Nb Nb Nb Nb Se Se Nb Nb Se Se Nb Nb Nb Nb Nb Nb Se Se Nb Nb Se Se Nb Nb Nb Nb Nb Nb Se Se Nb Nb Se Se Nb Nb Nb Nb Nb Nb Se Se Nb", "substrate_atoms": 60, "positions_from_the_learned_potential_A": [[-4.29, -3.04, 6.83], [-2.15, -5.21, 6.95], [-2.15, -2.09, 7.45], [-2.14, -0.14, 9.03], [-4.28, -2.41, 9.66], [-2.14, -4.62, 9.96], [-2.14, -2.91, 11.79], [-4.28, -5.15, 12.23], [-4.28, -2.05, 12.68], [-4.29, -0.14, 14.29], [-2.12, -2.47, 14.83], [-4.26, -4.71, 15.27], [-4.26, -3.01, 17.04], [-6.52, -5.12, 17.23], [-2.08, -2.25, 17.81], [-2.15, -8.39, 6.83], [-0.01, -10.56, 6.95], [-0.01, -7.44, 7.45], [-8.56, -5.48, 9.03], [-2.14, -7.75, 9.66], [-8.57, -9.96, 9.96], [-0.0, -8.25, 11.79], [-2.14, -10.49, 12.23], [-2.14, -7.39, 12.68], [-2.14, -5.61, 14.4], [-0.01, -7.85, 14.95], [-2.1, -9.99, 15.3], [-2.22, -8.43, 17.31], [-4.27, -0.03, 17.19], [-8.56, -7.55, 18.0], [-0.01, -3.04, 6.83], [-6.43, -5.21, 6.95], [-6.43, -2.09, 7.45], [-6.42, -0.14, 9.03], [-0.0, -2.41, 9.66], [-6.42, -4.62, 9.96], [-6.42, -2.91, 11.79], [-0.0, -5.15, 12.23], [-8.57, -2.05, 12.68], [-8.55, -0.24, 14.43], [-6.41, -2.43, 14.89], [-0.04, -4.65, 15.21], [-8.51, -3.03, 17.09], [-2.18, -5.35, 17.54], [-6.39, -2.26, 18.13], [-6.43, -8.39, 6.83], [-4.29, -10.56, 6.95], [-4.29, -7.44, 7.45], [-4.28, -5.48, 9.03], [-6.43, -7.75, 9.66], [-4.28, -9.96, 9.96], [-4.28, -8.25, 11.79], [-6.42, -10.49, 12.23], [-6.42, -7.39, 12.68], [-6.43, -5.53, 14.31], [-4.3, -7.79, 14.96], [-6.45, -9.96, 15.35], [-6.39, -8.35, 17.31], [-8.54, -10.66, 17.58], [-4.34, -7.31, 17.94], [-1.25, -2.44, 36.19], [-0.79, -10.6, 36.37], [-3.87, -2.29, 36.01], [-7.75, -0.87, 34.27], [-2.1, -0.92, 34.08], [-2.78, -3.59, 33.92], [-0.34, -10.27, 31.89], [-0.99, -2.22, 31.73], [-3.87, -2.28, 31.53], [-7.82, -0.89, 29.88], [-2.31, -3.23, 29.47], [-1.84, -0.71, 29.27], [-1.57, -2.72, 27.0], [-1.11, -0.2, 26.8], [-4.17, -2.54, 26.39], [-8.11, -1.14, 24.74], [-2.43, -1.2, 24.54], [-3.08, -3.84, 24.38], [-0.68, -10.5, 22.38], [-1.3, -2.5, 22.19], [-4.22, -2.57, 22.02], [-8.18, -1.12, 20.39], [-2.69, -3.51, 19.97], [-2.25, -0.95, 20.02], [-7.68, -5.11, 36.19], [-7.22, -2.58, 36.37], [-1.73, -4.97, 36.01], [-5.61, -3.54, 34.27], [-8.52, -3.59, 34.08], [-0.64, -6.26, 33.92], [-6.77, -2.25, 31.89], [-7.41, -4.89, 31.73], [-1.73, -4.95, 31.53], [-5.68, -3.56, 29.88], [-0.17, -5.9, 29.47], [-8.27, -3.38, 29.27], [-8.0, -5.39, 27.0], [-7.53, -2.87, 26.8], [-2.03, -5.21, 26.39], [-5.97, -3.82, 24.74], [-0.29, -3.88, 24.54], [-0.93, -6.51, 24.38], [-7.06, -2.56, 22.31], [-7.71, -5.17, 22.18], [-2.04, -5.22, 22.01], [-6.02, -3.91, 20.21], [-0.39, -6.1, 19.94], [-0.06, -3.53, 19.77], [-5.53, -7.78, 36.19], [-5.08, -5.25, 36.37], [-8.15, -7.64, 36.01], [-3.47, -6.21, 34.27], [-6.38, -6.26, 34.08], [-7.07, -8.93, 33.92], [-4.63, -4.93, 31.89], [-5.27, -7.56, 31.73], [-8.16, -7.62, 31.53], [-3.54, -6.24, 29.88], [-6.6, -8.58, 29.47], [-6.13, -6.06, 29.27], [-5.86, -8.06, 27.0], [-5.39, -5.54, 26.8], [-8.45, -7.88, 26.39], [-3.83, -6.49, 24.74], [-6.71, -6.55, 24.54], [-7.37, -9.18, 24.39], [-4.92, -5.22, 22.32], [-5.59, -7.85, 22.2], [-8.49, -7.88, 22.0], [-3.74, -6.49, 20.28], [-6.92, -8.98, 19.88], [-6.31, -6.52, 19.89], [-3.39, -10.45, 36.19], [-2.93, -7.93, 36.37], [-6.01, -10.31, 36.01], [-1.33, -8.89, 34.27], [-4.24, -8.93, 34.08], [-4.92, -0.91, 33.92], [-2.49, -7.6, 31.89], [-3.13, -10.23, 31.73], [-6.02, -10.3, 31.53], [-1.4, -8.91, 29.88], [-4.46, -0.56, 29.47], [-3.99, -8.73, 29.27], [-3.72, -0.05, 27.0], [-3.25, -8.21, 26.8], [-6.31, -10.55, 26.39], [-1.69, -9.16, 24.74], [-4.57, -9.22, 24.54], [-5.24, -1.18, 24.4], [-2.77, -7.87, 22.34], [-3.47, -10.51, 22.24], [-6.37, -10.56, 22.05], [-1.66, -9.14, 20.23], [-4.87, -0.88, 20.0], [-4.28, -9.03, 19.95]], "relaxed_positions_A": [[-4.29, -3.04, 6.83], [-2.15, -5.21, 6.95], [-2.15, -2.09, 7.45], [-2.14, -0.14, 9.03], [-4.28, -2.41, 9.66], [-2.14, -4.62, 9.96], [-2.14, -2.91, 11.79], [-4.28, -5.15, 12.23], [-4.28, -2.05, 12.68], [-4.3, -0.21, 14.35], [-2.14, -2.5, 14.85], [-4.3, -4.76, 15.3], [-4.32, -3.04, 17.06], [-6.59, -5.17, 17.37], [-2.13, -2.25, 17.82], [-2.15, -8.39, 6.83], [-0.01, -10.56, 6.95], [-0.01, -7.44, 7.45], [-8.56, -5.48, 9.03], [-2.14, -7.75, 9.66], [-8.57, -9.96, 9.96], [0.0, -8.25, 11.79], [-2.14, -10.49, 12.23], [-2.14, -7.39, 12.68], [-2.16, -5.63, 14.44], [-0.0, -7.85, 14.96], [-2.1, -10.04, 15.29], [-2.17, -8.39, 17.16], [-4.23, -0.02, 17.3], [-8.58, -7.59, 18.02], [-0.01, -3.04, 6.83], [-6.43, -5.21, 6.95], [-6.43, -2.09, 7.45], [-6.42, -0.14, 9.03], [-0.0, -2.41, 9.66], [-6.42, -4.62, 9.96], [-6.42, -2.91, 11.79], [0.0, -5.15, 12.23], [-8.57, -2.05, 12.68], [-8.54, -0.27, 14.47], [-6.42, -2.45, 14.9], [-0.05, -4.68, 15.26], [-8.56, -3.06, 17.17], [-2.21, -5.33, 17.62], [-6.42, -2.28, 18.14], [-6.43, -8.39, 6.83], [-4.29, -10.56, 6.95], [-4.29, -7.44, 7.45], [-4.28, -5.48, 9.03], [-6.43, -7.75, 9.66], [-4.28, -9.96, 9.96], [-4.28, -8.25, 11.79], [-6.42, -10.49, 12.23], [-6.42, -7.39, 12.68], [-6.46, -5.57, 14.36], [-4.33, -7.82, 14.93], [-6.45, -10.0, 15.39], [-6.4, -8.38, 17.34], [-8.56, -10.68, 17.62], [-4.31, -7.4, 17.91], [-1.24, -2.49, 36.3], [-0.78, -10.66, 36.48], [-3.86, -2.35, 36.11], [-7.75, -0.93, 34.38], [-2.09, -0.97, 34.19], [-2.77, -3.64, 34.02], [-0.34, -10.33, 31.99], [-0.98, -2.28, 31.83], [-3.87, -2.34, 31.64], [-7.81, -0.95, 29.98], [-2.31, -3.29, 29.58], [-1.84, -0.77, 29.38], [-1.57, -2.78, 27.11], [-1.1, -0.25, 26.91], [-4.16, -2.6, 26.5], [-8.11, -1.2, 24.85], [-2.42, -1.26, 24.65], [-3.07, -3.89, 24.48], [-0.66, -10.57, 22.49], [-1.3, -2.56, 22.34], [-4.21, -2.61, 22.15], [-8.07, -1.14, 20.47], [-2.74, -3.58, 20.06], [-2.12, -1.12, 20.16], [-7.67, -5.17, 36.3], [-7.21, -2.64, 36.48], [-1.72, -5.03, 36.11], [-5.6, -3.6, 34.38], [-8.52, -3.65, 34.19], [-0.63, -6.32, 34.02], [-6.76, -2.31, 31.99], [-7.41, -4.95, 31.83], [-1.73, -5.01, 31.64], [-5.67, -3.62, 29.98], [-0.16, -5.96, 29.58], [-8.26, -3.44, 29.38], [-7.99, -5.45, 27.11], [-7.52, -2.93, 26.91], [-2.02, -5.27, 26.5], [-5.96, -3.88, 24.85], [-0.28, -3.94, 24.65], [-0.92, -6.55, 24.49], [-7.05, -2.63, 22.44], [-7.72, -5.23, 22.3], [-2.03, -5.28, 22.16], [-6.07, -3.97, 20.31], [-0.27, -6.1, 19.93], [-0.15, -3.49, 19.9], [-5.53, -7.84, 36.3], [-5.07, -5.31, 36.48], [-8.15, -7.7, 36.11], [-3.46, -6.27, 34.38], [-6.38, -6.32, 34.19], [-7.06, -8.99, 34.02], [-4.62, -4.99, 31.99], [-5.26, -7.62, 31.83], [-8.15, -7.68, 31.64], [-3.53, -6.3, 29.98], [-6.59, -8.64, 29.58], [-6.12, -6.11, 29.38], [-5.85, -8.12, 27.11], [-5.38, -5.6, 26.91], [-8.44, -7.94, 26.5], [-3.82, -6.55, 24.85], [-6.7, -6.61, 24.65], [-7.35, -9.23, 24.5], [-4.92, -5.28, 22.4], [-5.6, -7.91, 22.35], [-8.48, -7.92, 22.11], [-3.66, -6.52, 20.34], [-6.98, -9.02, 19.97], [-6.21, -6.63, 20.02], [-3.39, -10.51, 36.3], [-2.93, -7.98, 36.48], [-6.0, -10.37, 36.11], [-1.32, -8.94, 34.38], [-4.23, -8.99, 34.19], [-4.92, -0.97, 34.02], [-2.48, -7.66, 31.99], [-3.12, -10.29, 31.83], [-6.01, -10.35, 31.64], [-1.39, -8.97, 29.98], [-4.45, -0.62, 29.58], [-3.98, -8.79, 29.38], [-3.71, -0.11, 27.11], [-3.24, -8.27, 26.91], [-6.3, -10.61, 26.5], [-1.68, -9.22, 24.85], [-4.56, -9.28, 24.65], [-5.21, -1.22, 24.5], [-2.77, -7.93, 22.45], [-3.46, -10.57, 22.36], [-6.34, -10.62, 22.18], [-1.72, -9.22, 20.38], [-4.76, -0.9, 20.09], [-4.39, -8.99, 20.11]], "largest_force_eV_per_A": 0.067}, "run_times": ["structure search with the learned potential PET-MAD and D3 (156 atoms): 140 s on 16 vCPUs (Intel Xeon).", "r²SCAN+rVV10 relaxation of a slab in our DFT code, 3 runs (60 to 156 atoms): 110 to 900 s each on 16 vCPUs (AMD EPYC).", "r²SCAN+rVV10 single point of a slab in our DFT code (156 atoms): 393 s on 60 vCPUs (AMD EPYC).", "r²SCAN+rVV10 single point of a slab in our DFT code, 2 runs (60 to 96 atoms): 117 to 188 s each on 16 vCPUs (Intel Xeon)."]}